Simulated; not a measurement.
{"formula": "Fr2Mg2Te3", "space_group": "C2/m", "property": "refractive index and optical absorption", "method": {"name": "r²SCAN+rVV10 by independent particles, moved to HSE06's gap, without excitons, local fields, phonons or spin–orbit coupling", "program": "dft", "known_error": "In our tests on 54 crystals with direct gaps over 1.2 eV, it missed the refractive index measured below the gap by 3% on average, while Abbe numbers were about a quarter too high, and absorption near the edge was often only half the measured."}, "notes": ["If p, d or f levels of Te form a band edge, spin–orbit coupling mixes them, which can brighten a weak or forbidden transition, though not one that parity forbids, and can shrink the spread between polarisations.", "The onsets share the error of HSE06's gap. In our tests on 150 semiconductors to which it gave 1 to 4 eV, HSE06 missed the measured gap by 0.3 eV on average, and was up to about 1 eV too narrow in ionic ones.", "The remaining notes are on the crystal's structure and ground state.", "Nearly all the compounds of Fr from which the hull is built are copies of like elements' compounds, so a missing competing phase is likelier than usual.", "The gap in r²SCAN+rVV10 is typically 20 to 30% too narrow, by our tests."], "caution": "Some of these results are doubtful; see the notes after them.", "values": {"refractive_index_at_long_wavelengths": 2.18, "electronic_permittivity": 4.77, "refractive_index_at_589_nm": 2.33, "refractive_index_at_589_nm_by_polarisation": {"at 47° from a": 2.31, "along b": 2.32, "at 14° from c": 2.34}, "birefringence_at_long_wavelengths": 0.024, "birefringence_at_589_nm": 0.025, "abbe_number": null, "onset_of_direct_absorption_at_1_per_μm_eV": 3.0, "onset_above_band_gap_eV": 0.73, "onset_of_direct_absorption_at_10_per_μm_eV": 3.6, "direct_absorption_at_589_nm_per_μm": 0, "efficiency_of_an_ideal_solar_cell_0.5_μm_thick_by_direct_absorption_percent": 7.0}, "structure": {"cell": {"a": 15.327, "b": 4.669, "c": 9.595, "beta": 123.26}, "sites": [["Fr", "4i", 0.4317, 0, 0.6471], ["Mg", "4i", 0.195, 0, 0.0653], ["Te", "2a", 0, 0, 0], ["Te", "4i", 0.1891, 0, 0.7627]], "relaxed_in": "r²SCAN+rVV10", "starting_structure": "a guess, made by putting other elements into another crystal's structure, with its cell estimated from like compounds, by learned potentials and a fit to DFT's volumes"}, "ground_state": {"method": "r²SCAN+rVV10", "program": "dft", "energy_above_hull_meV_per_atom": 39, "magnetic_order": "none"}, "notes_on_the_results": {"notes": ["Every transition is moved up by 0.33 eV, which makes the least direct gap 2.33 eV, as in HSE06. The band gap in HSE06 is 2.27 eV, and without phonons nothing is absorbed between the two.", "The transition across r²SCAN+rVV10's least direct gap, at Γ, is weak: its Kane energy 2|p|²/m is 0.77 eV, as a mean over polarisations. The first transition at that point whose mean Kane energy is 1 eV or more lies 0.65 eV higher.", "Direct absorption that is under 1 per μm, but can still matter in a thick piece, begins at the least direct gap of 2.33 eV.", "Some polarisation reaches 1 per μm at 2.49 eV, and at 3.09 eV all of them do, a spread of 0.60 eV. The first polarisation lies along b and the last nearly perpendicular to the bc plane, 90° apart. In between, the strongest absorption falls back to 1.2 per μm, at 2.74 eV.", "Up to 9 eV, the mean ε₂, smoothed by 0.1 eV, has a peak of 8.8 at 5.3 eV.", "The mean index rises by 0.1253 from 656 to 486 nm, for an Abbe number of 10.6, which doesn't count, since the crystal absorbs at or near those wavelengths.", "Sunlight (AM1.5G) offers 9.4 mA/cm² above the band gap of 2.27 eV, of which a film 500 nm thick on a mirror, with no reflection at its front, absorbs 3.9 by direct transitions. With only the radiative loss of a perfect absorber with that gap, a film's efficiency would be 7.0%.", "Spin–orbit coupling, which is left out, narrows the least direct gap by 0.13 eV, and may move the onsets by as much."]}, "run_times": {"this_property": ["HSE06 single point with band energies (7 atoms, 45 k-points, bands at 5 k-points): 19 s on 16 vCPUs (Intel Xeon).", "r²SCAN+rVV10 single point with independent-particle optics, 2 runs (7 atoms, 60 k-points): 39 s (1 k-point for the optics, 16 empty bands) and 6.4 min (49 empty bands, k·p interpolation between the k-points) on 4 vCPUs (Intel Xeon).", "Together these used 33 vCPU-minutes."]}}